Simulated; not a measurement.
{"material": "amorphous Dy₀.₆Ga₀.₄O₁.₅ on Si", "family": "amorphous insulators on silicon, germanium and other cubic channels", "design": {"channel": "Si", "host": "Dy", "guest": "Ga", "share": 0.4, "nitrogen": 0}, "what": "one cell of amorphous Dy₀.₆Ga₀.₄O₁.₅", "formula": "Dy25Ga17O63", "method": "Quenched from the melt with the learned potential PET-MAD, which also gave the vibrations, and relaxed with its cell in r²SCAN (our DFT code). The gap with vibrations is from one snapshot, so its difference from the gap at rest is noisy. A gap is at Γ. It passes over one filled level for every 20 anions, and up to as many empty ones that are spread over fewer than ten atoms. The optical permittivity is from r²SCAN in VASP.", "check_against_measurements": {"summary": "This method failed its check, against internal photoemission from one group on 12 channels and photoemission from seven groups on silicon. Between channels, a change in the insulator's conduction edge over the channel's valence edge was 0.68 eV off (root mean square), where 0.5 was allowed and predicting no change gives 0.70. A change of insulator was 0.69 eV off for electrons, against 0.64, and 0.87 for holes, against 0.92. Without silica, both were about twice as far off as predicting no change. Against internal photoemission, the conduction edges of insulators other than silica lay 0.5 eV too low on silicon, on average, and 0.5 eV too high on germanium. Barriers for holes were 0.7 eV too high on average, and Al₂O₃'s and HfO₂'s on silicon 0.9 to 2.3 eV too high. Nine of the alloy channels weren't compared, SiGe among them. The channel's gap, which the barrier for electrons subtracts, is unchecked, as are the density, the permittivity and the bonds.", "properties": {}}, "known_limit": "Where our DFT code holds a lanthanide's 4f shell in the core, it uses pslibrary's PAW files with an added f projector. That projector was set by agreement with VASP, so a repeat in VASP isn't wholly independent.", "caveats": ["The learned potential treated Dy as Y. DFT has Dy with its 4f shell in the core, so the edges leave out any 4f levels.", "By our own rule, a cell is partly crystallised if its cations' strongest Bragg peak is over half a perfect crystal's. Glassy ones have 0.15 to 0.4 of it, and some lie between.", "The hybrid's gaps of these glasses can miss those of real films by about 2 eV either way. Silica's is 9.9 eV against a measured 8.9 (Afanas'ev and Stesmans, 2000)."], "quench_ps": 14.1, "partly_crystallised": false, "density_g_cm3": 7.004, "optical_permittivity_zz": 3.599, "gap_ev": {"r2scan": 3.568, "hse06": 4.626, "dielectric_dependent_pbe0": 5.62, "dielectric_dependent_pbe0_with_vibrations": 5.42}, "cations": {"Dy": {"anions_around": 6.44, "median_bond_angstrom": 2.282}, "Ga": {"anions_around": 4.059, "median_bond_angstrom": 1.857}}, "largest_force_left_ev_angstrom": 0.022, "structure_from_learned_potential": {"lattice_angstrom": [[11.409, 0.0, 0.0], [0.0, 11.409, 0.0], [0.0, 0.0, 11.409]], "sites_fractional": [["O", 0.5889, 0.1018, 0.9432], ["Ga", 0.2087, 0.6145, 0.2764], ["O", 0.8428, 0.5215, 0.1412], ["O", 0.3106, 0.1017, 0.6786], ["O", 0.9652, 0.4918, 0.8526], ["O", 0.835, 0.5744, 0.6833], ["Dy", 0.3262, 0.2749, 0.7864], ["Dy", 0.8174, 0.9653, 0.2638], ["Dy", 0.3634, 0.8239, 0.464], ["Dy", 0.0197, 0.4266, 0.2178], ["Dy", 0.317, 0.321, 0.3276], ["Dy", 0.9056, 0.1219, 0.7597], ["Dy", 0.9692, 0.7304, 0.3553], ["O", 0.5513, 0.6085, 0.0566], ["O", 0.3053, 0.1205, 0.9343], ["O", 0.7987, 0.8379, 0.624], ["Dy", 0.7298, 0.8014, 0.8031], ["O", 0.7274, 0.1393, 0.2904], ["O", 0.6591, 0.3334, 0.1243], ["Ga", 0.087, 0.2965, 0.5929], ["O", 0.5825, 0.9245, 0.75], ["O", 0.6042, 0.7081, 0.259], ["Ga", 0.5255, 0.6336, 0.624], ["Dy", 0.193, 0.9089, 0.9816], ["O", 0.1697, 0.4582, 0.336], ["O", 0.0351, 0.1883, 0.4836], ["O", 0.725, 0.302, 0.5479], ["O", 0.1295, 0.6152, 0.6808], ["O", 0.5899, 0.4919, 0.5847], ["Ga", 0.3001, 0.1371, 0.0957], ["Ga", 0.9945, 0.534, 0.6929], ["Dy", 0.5286, 0.0475, 0.3111], ["O", 0.8393, 0.9604, 0.8429], ["Ga", 0.0669, 0.1391, 0.1286], ["O", 0.3649, 0.6634, 0.6093], ["O", 0.8078, 0.0142, 0.0728], ["O", 0.3847, 0.887, 0.9904], ["O", 0.4732, 0.2483, 0.457], ["Dy", 0.4352, 0.9951, 0.8443], ["O", 0.8181, 0.0731, 0.586], ["Ga", 0.5006, 0.3012, 0.0966], ["O", 0.1921, 0.6915, 0.9563], ["Ga", 0.3763, 0.1322, 0.5295], ["Dy", 0.4941, 0.5453, 0.267], ["O", 0.0483, 0.2491, 0.7439], ["Ga", 0.926, 0.9606, 0.9745], ["O", 0.4727, 0.0028, 0.5041], ["Dy", 0.8421, 0.2062, 0.4311], ["O", 0.5892, 0.6676, 0.7701], ["O", 0.2177, 0.9351, 0.5156], ["Dy", 0.6482, 0.9586, 0.5799], ["O", 0.5619, 0.7533, 0.5164], ["O", 0.9666, 0.2782, 0.1011], ["Ga", 0.1932, 0.9807, 0.6665], ["O", 0.6699, 0.4636, 0.8741], ["O", 0.0328, 0.9855, 0.6799], ["O", 0.6858, 0.9154, 0.394], ["O", 0.3904, 0.5638, 0.8614], ["O", 0.6501, 0.473, 0.347], ["O", 0.6004, 0.9528, 0.1684], ["Dy", 0.7967, 0.2045, 0.0899], ["O", 0.8161, 0.2345, 0.8936], ["O", 0.2204, 0.3824, 0.8859], ["O", 0.0356, 0.085, 0.9705], ["O", 0.1947, 0.0192, 0.1487], ["O", 0.1929, 0.2468, 0.164], ["Dy", 0.2706, 0.6917, 0.7828], ["Dy", 0.4688, 0.8022, 0.1355], ["Dy", 0.7775, 0.4882, 0.5086], ["Ga", 0.6754, 0.7519, 0.3973], ["O", 0.8081, 0.6622, 0.4272], ["O", 0.1036, 0.4762, 0.0556], ["Dy", 0.0162, 0.6451, 0.0153], ["Ga", 0.9157, 0.9344, 0.5768], ["O", 0.8278, 0.6712, 0.9276], ["Dy", 0.0459, 0.3327, 0.9249], ["O", 0.2565, 0.8904, 0.7858], ["Dy", 0.2361, 0.5318, 0.5246], ["O", 0.8668, 0.3753, 0.337], ["O", 0.8551, 0.7866, 0.2154], ["O", 0.2797, 0.1458, 0.4004], ["Dy", 0.1215, 0.0462, 0.3807], ["Ga", 0.6533, 0.9775, 0.0194], ["O", 0.5105, 0.2633, 0.7014], ["Dy", 0.6269, 0.2755, 0.8519], ["O", 0.0166, 0.84, 0.0153], ["O", 0.4013, 0.4069, 0.1685], ["O", 0.9635, 0.9142, 0.4221], ["O", 0.0576, 0.6347, 0.2155], ["O", 0.465, 0.326, 0.9427], ["O", 0.4379, 0.1713, 0.1768], ["Ga", 0.8061, 0.5366, 0.8392], ["O", 0.4071, 0.8895, 0.2956], ["O", 0.9967, 0.4343, 0.5647], ["O", 0.1928, 0.6993, 0.4126], ["Dy", 0.7333, 0.6852, 0.1041], ["Ga", 0.5643, 0.3317, 0.5615], ["Dy", 0.2938, 0.5027, 0.0172], ["O", 0.6491, 0.8226, 0.9846], ["O", 0.2418, 0.3465, 0.5995], ["O", 0.3339, 0.6446, 0.1826], ["Ga", 0.7481, 0.4284, 0.2333], ["O", 0.9744, 0.0896, 0.253], ["O", 0.3832, 0.4927, 0.4069], ["Ga", 0.5462, 0.5734, 0.8979]]}, "structure_after_r2scan": {"lattice_angstrom": [[11.233, -0.16, -0.251], [-0.16, 11.812, 0.01], [-0.251, 0.01, 11.186]], "sites_fractional": [["O", 0.5879, 0.0905, 0.9343], ["Ga", 0.2074, 0.6143, 0.2753], ["O", 0.8424, 0.5247, 0.1368], ["O", 0.3155, 0.1014, 0.6784], ["O", 0.9602, 0.5005, 0.8491], ["O", 0.8319, 0.5844, 0.6764], ["Dy", 0.3253, 0.2718, 0.7942], ["Dy", 0.8132, 0.9601, 0.2686], ["Dy", 0.3586, 0.8217, 0.4623], ["Dy", 0.013, 0.4321, 0.215], ["Dy", 0.3163, 0.327, 0.3375], ["Dy", 0.9102, 0.1179, 0.7788], ["Dy", 0.9781, 0.7391, 0.3575], ["O", 0.5504, 0.6033, 0.056], ["O", 0.3013, 0.1121, 0.9347], ["O", 0.7951, 0.8429, 0.6223], ["Dy", 0.7248, 0.7996, 0.8021], ["O", 0.7212, 0.1251, 0.3012], ["O", 0.663, 0.3191, 0.1064], ["Ga", 0.0796, 0.3031, 0.5931], ["O", 0.5706, 0.9097, 0.7428], ["O", 0.6108, 0.7092, 0.258], ["Ga", 0.5233, 0.6281, 0.6199], ["Dy", 0.1945, 0.932, 0.9755], ["O", 0.1691, 0.4629, 0.3374], ["O", 0.0306, 0.1971, 0.4778], ["O", 0.7279, 0.3135, 0.549], ["O", 0.1298, 0.6178, 0.6776], ["O", 0.5929, 0.4942, 0.5819], ["Ga", 0.3054, 0.1402, 0.0986], ["Ga", 0.9914, 0.5394, 0.6889], ["Dy", 0.5278, 0.0372, 0.3051], ["O", 0.8351, 0.9547, 0.8465], ["Ga", 0.0741, 0.1454, 0.1228], ["O", 0.3639, 0.6645, 0.6112], ["O", 0.8093, 0.0149, 0.0756], ["O", 0.383, 0.887, 0.986], ["O", 0.4704, 0.2571, 0.4668], ["Dy", 0.4353, 0.9952, 0.8381], ["O", 0.8164, 0.0763, 0.5928], ["Ga", 0.4981, 0.3035, 0.1064], ["O", 0.1975, 0.6716, 0.9543], ["Ga", 0.3817, 0.1339, 0.5289], ["Dy", 0.4946, 0.5524, 0.2803], ["O", 0.0388, 0.2547, 0.7424], ["Ga", 0.9254, 0.9525, 0.9845], ["O", 0.473, 0.0087, 0.4994], ["Dy", 0.8333, 0.2103, 0.4403], ["O", 0.5933, 0.6573, 0.7705], ["O", 0.2148, 0.936, 0.5056], ["Dy", 0.6487, 0.9648, 0.583], ["O", 0.5563, 0.7404, 0.5076], ["O", 0.9826, 0.2791, 0.0973], ["Ga", 0.1955, 0.9811, 0.6588], ["O", 0.6701, 0.4615, 0.8747], ["O", 0.036, 0.9946, 0.6803], ["O", 0.6825, 0.9104, 0.3996], ["O", 0.3858, 0.5555, 0.8537], ["O", 0.6596, 0.472, 0.3334], ["O", 0.6026, 0.9457, 0.1663], ["Dy", 0.8137, 0.1981, 0.1237], ["O", 0.8246, 0.2311, 0.9052], ["O", 0.2178, 0.3718, 0.8946], ["O", 0.0343, 0.078, 0.9658], ["O", 0.1962, 0.0267, 0.1526], ["O", 0.2066, 0.2475, 0.1638], ["Dy", 0.2746, 0.6977, 0.7858], ["Dy", 0.4699, 0.7957, 0.131], ["Dy", 0.7741, 0.495, 0.5067], ["Ga", 0.6808, 0.7534, 0.4043], ["O", 0.8169, 0.6664, 0.4262], ["O", 0.1009, 0.4798, 0.0566], ["Dy", 0.0199, 0.6474, 0.0131], ["Ga", 0.9123, 0.9414, 0.5792], ["O", 0.8264, 0.6739, 0.9255], ["Dy", 0.034, 0.3444, 0.9212], ["O", 0.2548, 0.8905, 0.78], ["Dy", 0.2355, 0.532, 0.5293], ["O", 0.8559, 0.3356, 0.2911], ["O", 0.8629, 0.7929, 0.2118], ["O", 0.2751, 0.1529, 0.4024], ["Dy", 0.1143, 0.0565, 0.3797], ["Ga", 0.6552, 0.9728, 0.0155], ["O", 0.5171, 0.269, 0.7149], ["Dy", 0.6344, 0.2746, 0.8768], ["O", 0.0275, 0.8393, 0.0082], ["O", 0.4101, 0.4079, 0.1807], ["O", 0.9589, 0.921, 0.4225], ["O", 0.0531, 0.6364, 0.2154], ["O", 0.4593, 0.3183, 0.9484], ["O", 0.4484, 0.1701, 0.1809], ["Ga", 0.7985, 0.5457, 0.8325], ["O", 0.4076, 0.8784, 0.2912], ["O", 0.9862, 0.4373, 0.5599], ["O", 0.1961, 0.6992, 0.4124], ["Dy", 0.7349, 0.6844, 0.1047], ["Ga", 0.5668, 0.3367, 0.5754], ["Dy", 0.292, 0.5033, 0.0159], ["O", 0.6498, 0.8203, 0.9853], ["O", 0.237, 0.353, 0.603], ["O", 0.3357, 0.6391, 0.1854], ["Ga", 0.7422, 0.4249, 0.2115], ["O", 0.9691, 0.0937, 0.2399], ["O", 0.3869, 0.4942, 0.4203], ["Ga", 0.5443, 0.5634, 0.8956]]}, "run_times": ["r²SCAN and HSE06 on the channel's crystal in our DFT code (8 atoms): 26 s on 16 vCPUs (Intel Xeon).", "melt, quench and vibrations of the glass with PET-MAD, 6 runs (105 atoms): 1,174 to 2,427 s each on 4 vCPUs (AMD EPYC, Intel Xeon).", "r²SCAN relaxation of the glass in our DFT code, 6 runs (105 atoms): 135 to 325 s each on 16 vCPUs (AMD EPYC, Intel Xeon).", "levels of the glass in our DFT code, once with HSE06 and twice with dielectric-dependent PBE0, 6 runs (105 atoms): 336 to 485 s each on 16 vCPUs (AMD EPYC, Intel Xeon).", "melt and quench of the insulator on the channel with PET-MAD, 10 runs (224 atoms): 1,111 to 2,996 s each on 16 vCPUs (AMD EPYC).", "r²SCAN relaxation of the stack in our DFT code, 10 runs (224 atoms): 106 to 343 s each on 16 vCPUs (AMD EPYC, Intel Xeon)."]}